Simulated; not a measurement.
{"formula": "Rb4PbU3S12", "space_group": "Im-3m", "property": "effective masses", "method": {"name": "r²SCAN+rVV10 without spin–orbit coupling or phonons, as the bare bands' conductivity masses, averaged over each edge's carriers at 300 K", "program": "The DFT code and BoltzTraP2 26.3.1"}, "notes": ["The distance to the next band is the least at one k-point, among the states within 0.1 eV of the edge.", "The calculated cell is nearly 4 copies of a smaller one. That folds the bands, so the next band can be the same one, brought from another wavevector.", "In reality an actinide's 5f bands are much changed by spin–orbit coupling and by correlation, which are left out, so the figures for any edge that is made of them are only a rough guide.", "The remaining notes are on the crystal's structure and ground state.", "The ground state's two gaps alone don't show whether spin–orbit coupling has inverted the bands.", "Without spin–orbit coupling, the gap in r²SCAN+rVV10 of a compound of Pb, Bi or Po can be far wider than the real one, as it is in PbTe and Bi₂Te₃.", "With spin–orbit coupling a gap in r²SCAN+rVV10 is usually too narrow, unless the bands are inverted, so it needn't be nearer the real one than the gap without."], "caution": "Some of these results are doubtful; see the notes after them.", "structure": {"cell": {"a": 10.413}, "sites": [["Rb", "8c", 0.25, 0.25, 0.25], ["Pb", "2a", 0, 0, 0], ["U", "6b", 0, 0.5, 0.5], ["S", "12d", 0.25, 0, 0.5], ["S", "12e", 0.2671, 0, 0]], "relaxed_in": "r²SCAN+rVV10", "starting_structure": "a calculated one from the Alexandria database"}, "values": {"electron_mass_mₑ": 4.6, "electron_density_of_states_mass_mₑ": 7.4, "effective_density_of_conduction_states_at_300_K_per_cm3": 5e+20, "distance_to_the_next_conduction_band_eV": 0.0, "hole_mass_mₑ": 0.63, "hole_density_of_states_mass_mₑ": 3.3, "effective_density_of_valence_states_at_300_K_per_cm3": 1.5e+20, "distance_to_the_next_valence_band_eV": 0.0}, "ground_state": {"method": "r²SCAN+rVV10", "program": "dft", "energy_above_hull_meV_per_atom": 68, "magnetic_order": "none"}, "notes_on_the_results": {"notes": ["Three bands meet at the conduction bottom, to within 5 meV.", "Three bands meet at the valence top, to within 5 meV.", "Spin–orbit coupling may invert these bands, which would make these masses false."], "on_the_method": {"known_error": "We have no test on bands as narrow as its electrons', whose masses depend strongly on the functional, and whose real carriers often hop as small polarons."}}, "run_times": {"this_property": ["r²SCAN+rVV10 single point with band energies, 6 runs (20 atoms, 4×4×4 k-mesh): from 8 s (bands at 10 k-points) to 46 s (bands at 214 k-points) on 16 vCPUs, summing to 2.2 min.", "r²SCAN+rVV10 single point with band energies (20 atoms, 4×4×4 k-mesh, bands at 1 k-point): 17 s on 4 vCPUs (Intel Xeon).", "BoltzTraP2, band interpolation and Boltzmann transport (20 atoms, 13 bands, 435 irreducible k-points): 8 s on 4 vCPUs (Intel Xeon).", "Together these used 37 vCPU-minutes."]}}